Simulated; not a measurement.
{"formula": "C14H12N2O3", "space_group": "P-1", "property": "band gap", "method": {"name": "HSE06, without phonons or spin–orbit coupling, but for the values that name the coupling", "program": "dft", "known_error": ""}, "notes": ["Coordinates of k are in the reciprocal axes of the conventional cell."], "structure": {"cell": {"a": 5.703, "b": 7.66, "c": 13.351, "alpha": 90.18, "beta": 100.6, "gamma": 108.01}, "sites": [["C", "2i", -0.0013, 0.2224, 0.4833], ["C", "2i", 0.0162, 0.3255, 0.5802], ["C", "2i", 0.042, 0.4974, 0.7674], ["C", "2i", 0.0466, 0.5962, 0.8646], ["C", "2i", 0.1881, 0.6158, 0.2871], ["C", "2i", 0.2014, 0.7044, 0.3794], ["C", "2i", 0.2296, 0.8564, 0.0512], ["C", "2i", 0.2273, 0.1629, 0.3637], ["C", "2i", 0.2449, 0.4445, 0.6326], ["C", "2i", 0.2591, 0.5274, 0.7271], ["C", "2i", 0.3207, 0.1567, 0.8424], ["C", "2i", 0.3431, 0.7287, 0.0258], ["C", "2i", 0.3572, 0.9841, 0.1321], ["C", "2i", 0.4119, 0.02, 0.8136], ["H", "2i", 0.049, 0.8536, 0.0077], ["H", "2i", 0.0893, 0.0267, 0.3568], ["H", "2i", 0.1875, 0.237, 0.2963], ["H", "2i", 0.1441, 0.1686, 0.801], ["H", "2i", 0.2754, 0.0872, 0.1514], ["H", "2i", 0.3547, 0.6359, 0.2549], ["H", "2i", 0.3457, 0.5161, 0.9321], ["H", "2i", 0.3781, 0.7978, 0.4205], ["H", "2i", 0.3082, 0.9246, 0.7488], ["H", "2i", 0.411, 0.4702, 0.5995], ["H", "2i", 0.4167, 0.1535, 0.3747], ["H", "2i", 0.4387, 0.6146, 0.7694], ["O", "2i", 0.1183, 0.335, 0.1284], ["O", "2i", 0.1928, 0.8909, 0.5619], ["O", "2i", 0.2194, 0.2647, 0.4532], ["N", "2i", 0.2486, 0.6067, 0.9399], ["N", "2i", 0.4394, 0.2813, 0.9202]], "relaxed_in": "r²SCAN+rVV10", "starting_structure": "a measured one from the Crystallography Open Database"}, "values": {"band_gap_eV": 3.7, "gap_type": "direct", "valence_top_at": "zone-boundary point k = (0.5, −0.5, 0)", "conduction_bottom_at": "zone-boundary point k = (0.5, −0.5, 0)", "least_direct_gap_eV": 3.7, "band_gap_with_spin_orbit_eV": 3.7}, "ground_state": {"method": "r²SCAN+rVV10", "program": "dft", "energy_above_hull_meV_per_atom": 198, "band_gap_eV": 2.97, "magnetic_order": "none"}, "notes_on_the_results": {"notes": ["The conduction bands are as low at a point near k = (0.55, −0.33, 0.01), to within 0.01 eV.", "Spin–orbit coupling doesn't change the gap in r²SCAN on this structure, and so is taken not to change HSE06's.", "The remaining notes are on the crystal's structure and ground state.", "Its volume ends 5% smaller than in the measured structure from which it began. The calculation leaves out thermal and zero-point expansion."]}, "run_times": {"this_property": ["HSE06 single point with band energies (62 atoms, 24 k-points, bands at 5 k-points): 41 s on 32 vCPUs (Intel Xeon).", "r²SCAN single point, 2 runs (62 atoms): 10 s (24 k-points) and 35 s (96 k-points) on 16 vCPUs (Intel Xeon).", "r²SCAN single point with band energies, 3 runs (62 atoms, 24 k-points): from 19 s (bands at 30 k-points) to 41 s (bands at 82 k-points) on 16 vCPUs (Intel Xeon), summing to 84 s.", "r²SCAN+SOC single point with band energies (62 atoms, 24 k-points, with a search for the band edges over many further k-points): 42 s on 16 vCPUs (Intel Xeon).", "Together these used 67 vCPU-minutes.", "Of these, the runs added for a study of the band edges with spin–orbit coupling (methods run: r²SCAN, r²SCAN+SOC) used 46 vCPU-minutes.", "A calculation may also rest on runs that weren't added for it."]}}